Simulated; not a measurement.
{"formula": "Sc2S3", "space_group": "Fddd", "property": "point defect", "of": {"defect": "Mn on Sc's site", "site": ["Sc", "16g", 0.125, 0.125, 0.0414]}, "method": {"name": "HSE06 supercell at one k-point, with the atoms held where r²SCAN left them after a search in PBEsol, and corrected for its size", "program": "VASP 6.6.1, with our DFT code for the band gap and the permittivities, and pydefect 0.10.1 for the correction", "known_error": "Twelve levels of V to Ni in five semiconductors, none an oxide or halide, lay 0.2 eV too near the valence band on average and up to 0.75."}, "notes": ["Where Mn has a partly filled d or f shell, its levels are less sure, since its structures and spins are r²SCAN's, and a hybrid too can misplace such a shell.", "Only the nearest neighbours are listed, so longer bonds may be left out.", "The remaining notes are on the crystal's structure and ground state.", "The gap in r²SCAN is typically 20 to 30% too narrow, by our tests."], "structure": {"origin_choice": 2, "cell": {"a": 7.414, "b": 10.418, "c": 22.121}, "sites": [["Sc", "16g", 0.125, 0.125, 0.0414], ["Sc", "16g", 0.125, 0.125, 0.3775], ["S", "16e", 0.3654, 0.125, 0.125], ["S", "32h", 0.1166, 0.3702, 0.2056]], "relaxed_in": "r²SCAN", "starting_structure": "a calculated one from the Materials Project"}, "values": {"host_band_gap_eV": 1.99, "stable_charges": [1, 0, -1], "transition_levels": [{"charges": "+1/0", "above_valence_band_eV": 0.39, "below_conduction_band_eV": 1.61}, {"charges": "0/-1", "above_valence_band_eV": 0.92, "below_conduction_band_eV": 1.07}]}, "ground_state": {"method": "r²SCAN", "program": "our DFT code", "energy_above_hull_meV_per_atom": 0, "magnetic_order": "none"}, "notes_on_the_results": {"notes": ["Charges from +4 to −2 were calculated, in a supercell of 60 atoms whose images lie 10.4 Å apart. There, at one mean-value k-point, away from Γ, VASP relaxed 39 defect structures with PBEsol, and then, with r²SCAN, the best at each charge that the defect held. A relaxation stops, often at its first step in the second functional, once it is predicted to gain under 4 meV more in the first or 8 meV in the second, and that gain is counted. One that runs out of steps may have up to 50 meV left. The size correction (after Kumagai and Oba) uses a static permittivity of 19 to 20 by axis. Of two sites it is on the one that is lowest at a charge of +4, by 0.26 eV in PBEsol. Its other charges were started only there, and on another site its levels may differ.", "VASP then ran HSE06 on three of the defect's structures and on the perfect cell, with the atoms held. Those are the states that were stable in r²SCAN or might become so, and the hybrid hasn't tested any other charge. The valence-band top is the perfect cell's highest level, moved by r²SCAN's step from its k-point to the true top, and the gap of 2.0 eV is HSE06's by our DFT code.", "As the Fermi level rises through the gap, the defect's charge goes from +1 to 0, then −1. (+1/0) lies 0.39 eV above the valence-band top and 1.61 eV below the conduction-band bottom. (0/−1) lies 0.92 eV above the valence-band top and 1.07 eV below the conduction-band bottom.", "Counting from the valence-band top, the study from r²SCAN's energies, in the same gap, has (+1/0) at 0.70 eV; (0/−1) at 1.18 eV.", "At a charge of +1, with three unpaired electrons and 86% of the atoms' spin on one Mn, it has 6 S at 2.34 to 2.53 Å, where Sc had 6 S at 2.56 to 2.61 Å. At a charge of 0, with four unpaired electrons and 94% of the atoms' spin on one Mn, it has 6 S at 2.37 to 2.67 Å, where Sc had 6 S at 2.56 to 2.61 Å. At a charge of −1, with five unpaired electrons and 96% of the atoms' spin on one Mn, it has 6 S at 2.53 to 2.74 Å, where Sc had 6 S at 2.56 to 2.61 Å."]}, "run_times": {"this_property": ["Our DFT code, r²SCAN single point (20 atoms, 24 k-points): 10 s on 4 vCPUs (AMD EPYC).", "Our DFT code, HSE06 single point (20 atoms, 48 k-points): 1.7 min on 32 vCPUs (AMD EPYC).", "Our DFT code, r²SCAN single point with band energies (20 atoms, 63 k-points, bands at 4 k-points): 13 s on 4 vCPUs (AMD EPYC).", "Our DFT code, r²SCAN DFPT Γ-point phonons, permittivity and Born charges with their ground state (20 atoms, 48 k-points, further k-points of its own for the field's response): 70 s on 16 vCPUs (AMD EPYC).", "pydefect, finite-size charge corrections, 40 runs: 2 to 3 s each on 4 vCPUs (AMD EPYC), summing to 1.7 min.", "Its runs, timed or not, include those on the perfect crystal, and the semilocal search for the defect's structures."]}}